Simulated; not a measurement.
{"series": "The cleavage of rock-salt NbC", "what_changes": "the plane", "about": "These values are gathered from the members' own records, and the series may have further members that aren't given here. A pair of members is compared in the methods that have both. The methods disagree on it if two put it in opposite orders, each by more than any stated margin, and it's otherwise too close to tell if one is within that margin. Signs are counted likewise. A percentage is null where the mean size is within the margin. Agreement between methods doesn't show that they're right.", "quantities": [{"quantity": "the lowest relaxed work of separation, in J/m²", "methods_and_checks": ["The work of separation is the energy to part the crystal at a cut, per unit area, and so is the sum of the two new faces' energies. The rigid one moves the two sides apart with no atom relaxed, and the traction is its slope with the opening. r²SCAN relaxed a member in VASP 6.6.1 (a patched build), and any other functional is a single point on its structures, strained to its own lattice but for HSE06 and r²SCAN+rVV10. The main method missed its check against published measurements, most of them taken from abstracts or at second hand: Griffith's toughness was off by 64% (1.3 MPa√m) at the median of 12 measured planes of metallic crystals, and too low in 9, as plastic flow adds to the real one, and the order was right in 60% of the pairs whose measurements differ by over 30%. The plane of lowest toughness was one that is seen to cleave most readily in 36 of 47 crystals."], "members": [{"member": "(1 1 1)", "note": "From either of two starts, a single point for PBEsol's value kept under half the moments of the state that it repeats, so it may be another magnetic state's. From either of two starts, a single point for RPBE's value kept under half the moments of the state that it repeats, so it may be another magnetic state's. r²SCAN gave the host's atoms at the faces moments of up to 0.37 μB, though the crystal isn't a magnet. It tends to overstate metals' magnetism. The wider slab's relaxation reaches its held middle, whose bonds changed by up to 0.9% and whose forces reach 0.6 eV/Å. So a thicker slab may give a lower work.", "r2SCAN": 5.74, "PBEsol": 6.03, "RPBE": 4.81, "r2SCAN+rVV10": 6.43}, {"member": "(1 0 0)", "r2SCAN": 3.05, "PBEsol": 3.38, "RPBE": 2.43, "r2SCAN+rVV10": 3.68}, {"member": "(1 1 0)", "note": "From either of two starts, a single point for PBEsol's value kept under half the moments of the state that it repeats, so it may be another magnetic state's. From either of two starts, a single point for RPBE's value kept under half the moments of the state that it repeats, so it may be another magnetic state's. r²SCAN gave the host's atoms at the faces moments of up to 0.15 μB, though the crystal isn't a magnet. It tends to overstate metals' magnetism. The wider slab's relaxation reaches its held middle, whose bonds changed by up to 0.8% and whose forces reach 0.7 eV/Å. So a thicker slab may give a lower work.", "r2SCAN": 4.69, "PBEsol": 5.16, "RPBE": 3.89, "r2SCAN+rVV10": 5.4}, {"member": "(2 1 1)", "note": "No wider cell was searched. From either of two starts, a single point for PBEsol's value kept under half the moments of the state that it repeats, so it may be another magnetic state's. From either of two starts, a single point for RPBE's value kept under half the moments of the state that it repeats, so it may be another magnetic state's. The clean slab's relaxation reaches its held middle, whose bonds changed by up to 4.1% and whose forces reach 0.8 eV/Å. So a thicker slab may give a lower work. r²SCAN gave the host's atoms at the faces moments of up to 0.36 μB, though the crystal isn't a magnet. It tends to overstate metals' magnetism. Even in the plane's own cell, the clean faces are a reconstruction that the search found, and which may need heat to form. Relaxed as they were cut, their work without spin is 0.73 J/m², or 13%, higher.", "r2SCAN": 5.75, "PBEsol": 6.07, "RPBE": 4.87, "r2SCAN+rVV10": 6.42}], "agreement": {"margin": 0.03, "all methods": {"on_each_member's_sign": {"agree": 4, "disagree": 0}, "on_each_pair's_order": {"agree": 5, "disagree": 0, "too_close_to_tell": 1}}, "PBEsol against r2SCAN": {"on_each_member's_sign": {"agree": 4, "disagree": 0}, "on_each_pair's_order": {"agree": 5, "disagree": 0, "too_close_to_tell": 1}, "mean_difference": 0.353, "mean_absolute_difference_as_percent_of_the_mean_size": 7.3, "mean_absolute_difference_in_changes_between_members_as_percent_of_their_mean_size": 6.0}, "RPBE against r2SCAN": {"on_each_member's_sign": {"agree": 4, "disagree": 0}, "on_each_pair's_order": {"agree": 5, "disagree": 0, "too_close_to_tell": 1}, "mean_difference": -0.808, "mean_absolute_difference_as_percent_of_the_mean_size": 16.8, "mean_absolute_difference_in_changes_between_members_as_percent_of_their_mean_size": 11.0}, "r2SCAN+rVV10 against r2SCAN": {"on_each_member's_sign": {"agree": 4, "disagree": 0}, "on_each_pair's_order": {"agree": 5, "disagree": 0, "too_close_to_tell": 1}, "mean_difference": 0.675, "mean_absolute_difference_as_percent_of_the_mean_size": 14.0, "mean_absolute_difference_in_changes_between_members_as_percent_of_their_mean_size": 2.8}}}, {"quantity": "the rigid work of separation, in J/m²", "methods_and_checks": ["The work of separation is the energy to part the crystal at a cut, per unit area, and so is the sum of the two new faces' energies. The rigid one moves the two sides apart with no atom relaxed, and the traction is its slope with the opening. r²SCAN relaxed a member in VASP 6.6.1 (a patched build), and any other functional is a single point on its structures, strained to its own lattice but for HSE06 and r²SCAN+rVV10. The main method missed its check against published measurements, most of them taken from abstracts or at second hand: Griffith's toughness was off by 64% (1.3 MPa√m) at the median of 12 measured planes of metallic crystals, and too low in 9, as plastic flow adds to the real one, and the order was right in 60% of the pairs whose measurements differ by over 30%. The plane of lowest toughness was one that is seen to cleave most readily in 36 of 47 crystals."], "members": [{"member": "(1 1 1)", "note": "From either of two starts, a single point for PBEsol's value kept under half the moments of the state that it repeats, so it may be another magnetic state's. From either of two starts, a single point for RPBE's value kept under half the moments of the state that it repeats, so it may be another magnetic state's. r²SCAN gave the host's atoms at the faces moments of up to 0.37 μB, though the crystal isn't a magnet. It tends to overstate metals' magnetism. The wider slab's relaxation reaches its held middle, whose bonds changed by up to 0.9% and whose forces reach 0.6 eV/Å. So a thicker slab may give a lower work.", "r2SCAN": 9.85, "PBEsol": 10.07, "RPBE": 8.72, "r2SCAN+rVV10": 10.48}, {"member": "(1 0 0)", "r2SCAN": 3.86, "PBEsol": 4.15, "RPBE": 3.22, "r2SCAN+rVV10": 4.51}, {"member": "(1 1 0)", "note": "From either of two starts, a single point for PBEsol's value kept under half the moments of the state that it repeats, so it may be another magnetic state's. From either of two starts, a single point for RPBE's value kept under half the moments of the state that it repeats, so it may be another magnetic state's. r²SCAN gave the host's atoms at the faces moments of up to 0.15 μB, though the crystal isn't a magnet. It tends to overstate metals' magnetism. The wider slab's relaxation reaches its held middle, whose bonds changed by up to 0.8% and whose forces reach 0.7 eV/Å. So a thicker slab may give a lower work.", "r2SCAN": 7.35, "PBEsol": 7.66, "RPBE": 6.44, "r2SCAN+rVV10": 8.0}, {"member": "(2 1 1)", "note": "No wider cell was searched. From either of two starts, a single point for PBEsol's value kept under half the moments of the state that it repeats, so it may be another magnetic state's. From either of two starts, a single point for RPBE's value kept under half the moments of the state that it repeats, so it may be another magnetic state's. The clean slab's relaxation reaches its held middle, whose bonds changed by up to 4.1% and whose forces reach 0.8 eV/Å. So a thicker slab may give a lower work. r²SCAN gave the host's atoms at the faces moments of up to 0.36 μB, though the crystal isn't a magnet. It tends to overstate metals' magnetism. Even in the plane's own cell, the clean faces are a reconstruction that the search found, and which may need heat to form. Relaxed as they were cut, their work without spin is 0.73 J/m², or 13%, higher.", "r2SCAN": 8.34, "PBEsol": 8.66, "RPBE": 7.33, "r2SCAN+rVV10": 9.01}], "agreement": {"margin": 0.03, "all methods": {"on_each_member's_sign": {"agree": 4, "disagree": 0}, "on_each_pair's_order": {"agree": 6, "disagree": 0}}, "PBEsol against r2SCAN": {"on_each_member's_sign": {"agree": 4, "disagree": 0}, "on_each_pair's_order": {"agree": 6, "disagree": 0}, "mean_difference": 0.285, "mean_absolute_difference_as_percent_of_the_mean_size": 3.9, "mean_absolute_difference_in_changes_between_members_as_percent_of_their_mean_size": 1.7}, "RPBE against r2SCAN": {"on_each_member's_sign": {"agree": 4, "disagree": 0}, "on_each_pair's_order": {"agree": 6, "disagree": 0}, "mean_difference": -0.922, "mean_absolute_difference_as_percent_of_the_mean_size": 12.6, "mean_absolute_difference_in_changes_between_members_as_percent_of_their_mean_size": 8.3}, "r2SCAN+rVV10 against r2SCAN": {"on_each_member's_sign": {"agree": 4, "disagree": 0}, "on_each_pair's_order": {"agree": 6, "disagree": 0}, "mean_difference": 0.65, "mean_absolute_difference_as_percent_of_the_mean_size": 8.8, "mean_absolute_difference_in_changes_between_members_as_percent_of_their_mean_size": 0.6}}}, {"quantity": "the peak of the rigid traction, in GPa", "methods_and_checks": ["The work of separation is the energy to part the crystal at a cut, per unit area, and so is the sum of the two new faces' energies. The rigid one moves the two sides apart with no atom relaxed, and the traction is its slope with the opening. r²SCAN relaxed a member in VASP 6.6.1 (a patched build), and any other functional is a single point on its structures, strained to its own lattice but for HSE06 and r²SCAN+rVV10. The main method missed its check against published measurements, most of them taken from abstracts or at second hand: Griffith's toughness was off by 64% (1.3 MPa√m) at the median of 12 measured planes of metallic crystals, and too low in 9, as plastic flow adds to the real one, and the order was right in 60% of the pairs whose measurements differ by over 30%. The plane of lowest toughness was one that is seen to cleave most readily in 36 of 47 crystals."], "members": [{"member": "(1 1 1)", "note": "From either of two starts, a single point for PBEsol's value kept under half the moments of the state that it repeats, so it may be another magnetic state's. From either of two starts, a single point for RPBE's value kept under half the moments of the state that it repeats, so it may be another magnetic state's. r²SCAN gave the host's atoms at the faces moments of up to 0.37 μB, though the crystal isn't a magnet. It tends to overstate metals' magnetism. The wider slab's relaxation reaches its held middle, whose bonds changed by up to 0.9% and whose forces reach 0.6 eV/Å. So a thicker slab may give a lower work.", "r2SCAN": 65.5, "PBEsol": 67.2, "RPBE": 59.7, "r2SCAN+rVV10": 67.0}, {"member": "(1 0 0)", "r2SCAN": 32.2, "PBEsol": 35.4, "RPBE": 29.7, "r2SCAN+rVV10": 33.9}, {"member": "(1 1 0)", "note": "From either of two starts, a single point for PBEsol's value kept under half the moments of the state that it repeats, so it may be another magnetic state's. From either of two starts, a single point for RPBE's value kept under half the moments of the state that it repeats, so it may be another magnetic state's. r²SCAN gave the host's atoms at the faces moments of up to 0.15 μB, though the crystal isn't a magnet. It tends to overstate metals' magnetism. The wider slab's relaxation reaches its held middle, whose bonds changed by up to 0.8% and whose forces reach 0.7 eV/Å. So a thicker slab may give a lower work.", "r2SCAN": 48.3, "PBEsol": 50.6, "RPBE": 43.9, "r2SCAN+rVV10": 49.9}, {"member": "(2 1 1)", "note": "No wider cell was searched. From either of two starts, a single point for PBEsol's value kept under half the moments of the state that it repeats, so it may be another magnetic state's. From either of two starts, a single point for RPBE's value kept under half the moments of the state that it repeats, so it may be another magnetic state's. The clean slab's relaxation reaches its held middle, whose bonds changed by up to 4.1% and whose forces reach 0.8 eV/Å. So a thicker slab may give a lower work. r²SCAN gave the host's atoms at the faces moments of up to 0.36 μB, though the crystal isn't a magnet. It tends to overstate metals' magnetism. Even in the plane's own cell, the clean faces are a reconstruction that the search found, and which may need heat to form. Relaxed as they were cut, their work without spin is 0.73 J/m², or 13%, higher.", "r2SCAN": 53.6, "PBEsol": 55.9, "RPBE": 49.0, "r2SCAN+rVV10": 55.2}], "agreement": {"margin": 0.3, "all methods": {"on_each_member's_sign": {"agree": 4, "disagree": 0}, "on_each_pair's_order": {"agree": 6, "disagree": 0}}, "PBEsol against r2SCAN": {"on_each_member's_sign": {"agree": 4, "disagree": 0}, "on_each_pair's_order": {"agree": 6, "disagree": 0}, "mean_difference": 2.38, "mean_absolute_difference_as_percent_of_the_mean_size": 4.8, "mean_absolute_difference_in_changes_between_members_as_percent_of_their_mean_size": 4.3}, "RPBE against r2SCAN": {"on_each_member's_sign": {"agree": 4, "disagree": 0}, "on_each_pair's_order": {"agree": 6, "disagree": 0}, "mean_difference": -4.33, "mean_absolute_difference_as_percent_of_the_mean_size": 8.7, "mean_absolute_difference_in_changes_between_members_as_percent_of_their_mean_size": 9.6}, "r2SCAN+rVV10 against r2SCAN": {"on_each_member's_sign": {"agree": 4, "disagree": 0}, "on_each_pair's_order": {"agree": 6, "disagree": 0}, "mean_difference": 1.6, "mean_absolute_difference_as_percent_of_the_mean_size": 3.2, "mean_absolute_difference_in_changes_between_members_as_percent_of_their_mean_size": 0.6}}}, {"quantity": "Griffith's toughness at its least, in MPa√m", "methods_and_checks": ["The work of separation is the energy to part the crystal at a cut, per unit area, and so is the sum of the two new faces' energies. The rigid one moves the two sides apart with no atom relaxed, and the traction is its slope with the opening. r²SCAN relaxed a member in VASP 6.6.1 (a patched build), and any other functional is a single point on its structures, strained to its own lattice but for HSE06 and r²SCAN+rVV10. The main method missed its check against published measurements, most of them taken from abstracts or at second hand: Griffith's toughness was off by 64% (1.3 MPa√m) at the median of 12 measured planes of metallic crystals, and too low in 9, as plastic flow adds to the real one, and the order was right in 60% of the pairs whose measurements differ by over 30%. The plane of lowest toughness was one that is seen to cleave most readily in 36 of 47 crystals."], "members": [{"member": "(1 1 1)", "note": "From either of two starts, a single point for PBEsol's value kept under half the moments of the state that it repeats, so it may be another magnetic state's. From either of two starts, a single point for RPBE's value kept under half the moments of the state that it repeats, so it may be another magnetic state's. r²SCAN gave the host's atoms at the faces moments of up to 0.37 μB, though the crystal isn't a magnet. It tends to overstate metals' magnetism. The wider slab's relaxation reaches its held middle, whose bonds changed by up to 0.9% and whose forces reach 0.6 eV/Å. So a thicker slab may give a lower work.", "r2SCAN": 1.75}, {"member": "(1 0 0)", "r2SCAN": 1.31}, {"member": "(1 1 0)", "note": "From either of two starts, a single point for PBEsol's value kept under half the moments of the state that it repeats, so it may be another magnetic state's. From either of two starts, a single point for RPBE's value kept under half the moments of the state that it repeats, so it may be another magnetic state's. r²SCAN gave the host's atoms at the faces moments of up to 0.15 μB, though the crystal isn't a magnet. It tends to overstate metals' magnetism. The wider slab's relaxation reaches its held middle, whose bonds changed by up to 0.8% and whose forces reach 0.7 eV/Å. So a thicker slab may give a lower work.", "r2SCAN": 1.57}, {"member": "(2 1 1)", "note": "No wider cell was searched. From either of two starts, a single point for PBEsol's value kept under half the moments of the state that it repeats, so it may be another magnetic state's. From either of two starts, a single point for RPBE's value kept under half the moments of the state that it repeats, so it may be another magnetic state's. The clean slab's relaxation reaches its held middle, whose bonds changed by up to 4.1% and whose forces reach 0.8 eV/Å. So a thicker slab may give a lower work. r²SCAN gave the host's atoms at the faces moments of up to 0.36 μB, though the crystal isn't a magnet. It tends to overstate metals' magnetism. Even in the plane's own cell, the clean faces are a reconstruction that the search found, and which may need heat to form. Relaxed as they were cut, their work without spin is 0.73 J/m², or 13%, higher.", "r2SCAN": 1.75}]}]}